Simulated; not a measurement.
{"formula": "Ba6Si2Sb", "space_group": "Immm", "property": "magnetic ground state among collinear orders", "method": {"name": "r²SCAN", "program": "dft", "known_error": "On metals with no moment on V to Ni or in an f shell in our tests, it told rightly whether a magnet has a net moment or is an antiferromagnet in 4 of 7, gave moments to 7 of 18 that have no magnetic order, and made weak magnets' moments several times too large. Its competing phases and elements may have used any of our builds. Put on one zero, their energies agreed within 0.13 meV per atom in nine of ten, but about one magnetic run in fifty ended in another state."}, "notes": ["The moments are spins alone, and a site's is that within a sphere whose radius is about 0.4 of its atom's shortest bond.", "A label such as Ba2 counts that element's sites, in the structure's order.", "The values with spin–orbit coupling rest on a further run, with no atom moved and the spins started along c. All the others leave it out."], "caution": "Some of these results are doubtful; see the notes after them.", "structure": {"cell": {"a": 10.869, "b": 11.484, "c": 11.855}, "sites": [["Ba", "8l", 0, 0.2903, 0.2244], ["Ba", "8m", 0.2021, 0, 0.1788], ["Ba", "8n", 0.2829, 0.3169, 0], ["Si", "4g", 0, 0.1093, 0], ["Si", "4i", 0, 0, 0.3965], ["Sb", "2b", 0, 0.5, 0.5], ["Sb", "2d", 0.5, 0, 0.5]], "relaxed_in": "r²SCAN", "starting_structure": "a calculated one from the Alexandria database"}, "values": {"magnetic_order": "ferromagnetic", "kind_of_order_is_decided_in_this_method": false, "net_moment_μB_per_formula_unit": 0.59, "magnetisation_T": 0.019, "site_moments_μB": {"Ba2": [0.04, 0.0]}, "spin_polarisation_at_fermi_level_percent": -8, "with_spin_orbit": {"net_spin_moment_μB_per_formula_unit": 0.66}, "without_it_on_the_same_k_points": {"net_spin_moment_μB_per_formula_unit": 0.66}, "list_of_orders": [{"order": "parallel spins", "energy_meV_per_magnetic_atom": -5.3}, {"order": "no moments", "energy_meV_per_magnetic_atom": 0}]}, "ground_state": {"method": "r²SCAN", "program": "dft", "energy_above_hull_meV_per_atom": 59}, "notes_on_the_results": {"notes": ["By their coarse meshes of k-points, the list's energies can be several meV off.", "The polarisation is averaged over about 0.1 eV, and is negative since it favours the minority spin.", "The magnetic order is undecided, since a rougher run with opposed spins, which are slight within the atomic spheres, ended near or below parallel spins and wasn't followed up. The values are for the lowest of the other states. DFT often gives a metal weak moments that the real one lacks, so this one's may not be real.", "No state is clearly lower than this one, of those found from eight collinear starts. The list's distances and energies, per magnetic atom, are from rougher runs with fewer k-points, on the structure relaxed from parallel spins. With the two compared states relaxed and with the full k-points, the best other state lies 6.3 meV per magnetic atom higher. Most of the moment lies outside the spheres of the atoms that count as magnetic, so these energies aren't couplings between those atoms' spins. One rougher run, whose opposed spins are slight within the atomic spheres, ended 0.4 meV per magnetic atom above parallel spins, and isn't counted among the other states. So parallel spins may lead by less or not at all. The atoms that count as magnetic here are half of the Ba.", "In its magnetic order, a distortion shifts atoms by up to 0.03 Å, which is averaged out in the structure that is given."]}}